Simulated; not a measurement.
{"formula": "VWMn2", "space_group": "P4/mmm", "property": "orbital make-up of the electronic states", "method": {"name": "r²SCAN, with Löwdin's projections of the states", "program": "our DFT code", "known_error": "In our tests on 61 crystals, our DFT code and VASP agreed within 0.05 eV on a centre and 1 point on a share nine times in ten, but another choice of orbitals often changes a share by 10 to 60% of itself, and typically moves a centre by 0.1 eV, or by 0.3 for an early metal's d and 0.7 for a metal's p."}, "notes": ["Our DFT code projects the states on free atoms' orbitals, made orthogonal by Löwdin's method, and our own script averages over energy, so counts and shares are approximate.", "A shell's centre is the mean energy of the middle 80% of its filled states, over all its element's atoms, and its marks are the means around their 10% and 90% points. Its count includes its share of the bonds, so a formally empty shell has one too.", "Energies are from the Fermi level, and states are counted down to −12 eV, or −17 for V 3d and W 5d. A shell may have gaps between its marks, so its centre is a mean and needn't be a level. Weight in a distant band can pull a mark far out, and the centre too.", "Densities of states are of both spins, and are converged to about 5%, except beside narrow peaks and in dips. Those at the Fermi level are averaged over about 0.1 eV, so beside a steep edge they take in its tail.", "The rest of the states lies in shells that aren't named, such as most elements' outer s, or in no orbital, as between the atoms. Most metals' empty p shells aren't projected on, so their neighbours' counts and shares take in part of that weight.", "These states are calculated without spin–orbit coupling, which would split W 5d.", "The remaining notes are on the crystal's structure and ground state.", "r²SCAN can give a metal moments that are too large, or that the real one lacks, and can choose the wrong order."], "values": {"filled_shells": {"V 3d": {"electrons_per_atom": 3.9, "centre_eV": -2.12, "lower_mark_eV": -3.9, "upper_mark_eV": -0.8}, "W 5d": {"electrons_per_atom": 5.1, "centre_eV": -2.8, "lower_mark_eV": -4.8, "upper_mark_eV": -0.6}, "Mn 3d": {"electrons_per_atom": 5.8, "centre_eV": -2.44, "lower_mark_eV": -4.1, "upper_mark_eV": -0.8}}, "states_at_the_fermi_level_per_eV_per_atom": 0.77, "mean_states_per_eV_per_atom_in_ranges_from_the_fermi_level": {"−1.5 to 0 eV": 0.96, "−0.3 to 0 eV": 0.82, "0 to 0.3 eV": 0.73, "0 to 1.5 eV": 0.91}, "shares_at_the_fermi_level_percent": {"Mn 3d": 39, "W 5d": 32, "V 3d": 14, "the rest": 14}, "states_at_the_fermi_level_per_eV_per_atom_of_its_element": {"V 3d": 0.44, "W 5d": 1.0, "Mn 3d": 0.61}}, "structure": {"cell": {"a": 2.957, "c": 6.141}, "sites": [["V", "1a", 0, 0, 0], ["W", "1b", 0, 0, 0.5], ["Mn", "2h", 0.5, 0.5, 0.2402]], "relaxed_in": "r²SCAN", "starting_structure": "a calculated one from the Alexandria database"}, "ground_state": {"method": "r²SCAN", "program": "our DFT code", "energy_above_hull_meV_per_atom": 157, "magnetic_order": "ferrimagnetic"}, "notes_on_the_results": {"notes": ["Within 1.5 eV of the Fermi level the density of states, per eV and atom and averaged over about 0.1 eV, is highest (1.46) at the upper end of that range. Within 1.5 eV of the Fermi level it is lowest (0.55) at +0.55 eV."]}, "run_times": {"this_property": ["Our DFT code, r²SCAN single point with density of states (4 atoms, 864 k-points, 5,324-point k-mesh for the density of states, spin-polarised): 81 s on 4 vCPUs (Intel Xeon)."]}}